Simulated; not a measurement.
{"formula": "YPd4Sn3", "space_group": "Pm", "property": "relaxed structure and formation energy", "method": {"name": "r²SCAN", "program": "dft", "known_error": "On alloys and other crystals with few anions or none in our tests, it missed measured formation enthalpies by 0.05 eV per atom and volumes by 1.5% on average. Its competing phases and elements may have used any of our builds. Put on one zero, their energies agreed within 0.13 meV per atom in nine of ten, but about one magnetic run in fifty ended in another state."}, "notes": ["A learned potential took the relaxation's first steps, and DFT finished it. No distortion of lower symmetry was looked for, except any that an order of spins or orbitals brings, so the crystal may be unstable against one.", "The values with spin–orbit coupling rest on a further run, with no atom moved. All the others leave it out.", "The hull is built from a list of measured and predicted phases of these elements, in the same method. Most of those were relaxed by a learned potential and then loosely by DFT, which in a few left the potential's cell as it was.", "In our tests the cohesive energies of 22 transition metals missed by 0.4 eV per atom on average, and a compound carries its elements' errors in proportion.", "The states at the Fermi level are averaged over about 0.1 eV.", "A label such as Pd1 counts that element's sites, in the structure's order.", "The formation energy is relative to hcp Y (ferromagnetic in r²SCAN, unlike the real metal; the moments lower that metal by about 40 meV per Y atom), fcc Pd (ferromagnetic in r²SCAN, unlike the real metal; the moments lower that metal by about 10 meV per Pd atom) and grey Sn.", "Our list of phases has no other structure of this formula, so none was compared.", "r²SCAN puts grey tin, the reference for Sn, about 0.1 eV per atom too far below white tin, the metal (against the real difference in Mehl et al., arXiv:2010.07168). So a metal's formation energy can be about 0.1 eV too high for each Sn atom, as our fit to measured intermetallics also finds, with a wide scatter. That changes its energy above the hull only where elemental Sn is a competing phase."], "structure": {"cell": {"a": 5.553, "b": 4.437, "c": 6.31, "beta": 93.31}, "sites": [["Y", "1a", 0, 0, 0], ["Pd", "1a", 0.3507, 0, 0.6459], ["Pd", "1a", 0.4882, 0, 0.1637], ["Pd", "1b", 0.0143, 0.5, 0.6941], ["Pd", "1b", 0.8018, 0.5, 0.2454], ["Sn", "1a", 0.8145, 0, 0.5062], ["Sn", "1b", 0.2878, 0.5, 0.3434], ["Sn", "1b", 0.5319, 0.5, 0.8638]], "relaxed_in": "r²SCAN", "before_relaxation": {"source": "a calculated one from the Open Quantum Materials Database", "space_group": "Pm", "cell": {"a": 5.633, "b": 4.451, "c": 6.304, "beta": 92.96}, "sites": [["Y", "1a", 0, 0, 0], ["Pd", "1a", 0.3402, 0, 0.6432], ["Pd", "1a", 0.4857, 0, 0.1572], ["Pd", "1b", 0.0042, 0.5, 0.6952], ["Pd", "1b", 0.799, 0.5, 0.2405], ["Sn", "1a", 0.806, 0, 0.5046], ["Sn", "1b", 0.284, 0.5, 0.3412], ["Sn", "1b", 0.5292, 0.5, 0.8586]]}}, "values": {"formation_energy_eV_per_atom": -0.659, "energy_above_hull_meV_per_atom": 66, "cohesive_energy_eV_per_atom": 4.45, "band_gap_eV": 0.0, "states_at_fermi_level_per_eV_per_atom": 0.37, "unenhanced_sommerfeld_coefficient_mJ_per_K2_per_mol_of_atoms": 0.88, "density_g_per_cm3": 9.32, "volume_Å3_per_atom": 19.4, "magnetic_order": "none", "formation_energy_with_spin_orbit_eV_per_atom": -0.653, "band_gap_with_spin_orbit_eV": 0.0, "states_at_fermi_level_with_spin_orbit_per_eV_per_atom": 0.37, "dimensions_of_bonding": 3, "is_polar": true, "nearest_neighbours_Å": {"Pd–Sn": 2.72, "Y–Pd": 2.84}, "neighbours": {"Y": "7 Pd at 2.84 to 3.08 Å and 6 Sn at 3.22 to 3.49 Å [2 more Sn at 3.83 Å]", "Pd1": "6 Sn (3 at 2.77, 2 at 2.93 and 1 at 3.06 Å), 4 Pd (2 at 2.93, 1 at 3.18 and 1 at 3.31 Å) and 1 Y at 3.05 Å", "Pd2": "5 Sn (1 at 2.74, 2 at 2.76 and 2 at 2.94 Å), 2 Y at 2.84 and 3.08 Å and 4 Pd (2 at 2.85, 1 at 3.18 and 1 at 3.31 Å)", "Pd3": "5 Sn at 2.72 to 3.01 Å, 3 Pd (2 at 2.93 and 1 at 3.00 Å) and 2 Y at 2.94 Å", "Pd4": "5 Sn (1 at 2.73, 3 at 2.76 and 1 at 2.95 Å), 3 Pd (2 at 2.85 and 1 at 3.00 Å) and 2 Y at 2.95 Å", "Sn1": "7 Pd at 2.72 to 3.06 Å and 2 Y at 3.22 and 3.41 Å", "Sn2": "7 Pd at 2.73 to 2.95 Å, 2 Sn at 3.39 and 3.48 Å and 2 Y at 3.43 Å", "Sn3": "7 Pd at 2.76 to 3.01 Å, 2 Sn at 3.39 and 3.48 Å and 2 Y at 3.49 Å [2 more Y at 3.83 Å]"}, "lowest_mixture_of_other_formulas": [{"formula": "Y13Pd40Sn31", "space_group": "P6/mmm", "share_of_atoms": 0.808, "formation_energy_eV_per_atom": -0.773, "structure_is_from": "the Materials Project"}, {"formula": "Pd5Sn3", "space_group": "C2/c", "share_of_atoms": 0.154, "formation_energy_eV_per_atom": -0.523, "structure_is_by_analogy": true}, {"formula": "PdSn", "space_group": "Pnma", "share_of_atoms": 0.038, "formation_energy_eV_per_atom": -0.503, "structure_is_from": "the Materials Project"}], "energy_above_that_mixture_meV_per_atom": 66}, "notes_on_the_results": {"notes": ["No lower state came from starting with parallel spins."]}, "run_times": {"relaxation_and_ground_state": ["The learned potential PET-MAD, first guess at the structure, which DFT may not use (8 atoms): 15 s on 4 vCPUs (AMD EPYC).", "r²SCAN single point, 4 runs (8 atoms): from 13 s (72 k-points, spin-polarised) to 27 s (210 k-points, spin-polarised, light settings) on 4 vCPUs (AMD EPYC), summing to 80 s.", "r²SCAN single point (8 atoms, 576 k-points): 15 s on 16 vCPUs (AMD EPYC).", "r²SCAN relaxation, 2 runs (8 atoms): 20 s (240 k-points, 6 steps) and 28 s (576 k-points, 5 steps) on 16 vCPUs (AMD EPYC).", "r²SCAN single point with band energies (8 atoms, 280 k-points, bands at 401 k-points): 19 s on 16 vCPUs (AMD EPYC).", "r²SCAN single point with density of states (8 atoms, 128 k-points, 1,024-point k-mesh for the density of states): 13 s on 16 vCPUs (AMD EPYC).", "r²SCAN+SOC single point with density of states (8 atoms, 128 k-points, 1,024-point k-mesh for the density of states): 56 s on 16 vCPUs (AMD EPYC).", "Together these used 47 vCPU-minutes."]}}